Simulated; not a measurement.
{"formula": "IrSi3", "space_group": "P6_3mc", "property": "relaxed structure and ground state", "method": {"name": "RPBE", "program": "dft", "in_general": "The crystal is relaxed with density functional theory in a plane-wave PAW code, using RPBE, a GGA functional, with spin. DFT starts from a learned potential's guess (PET-MAD or PET-OMat) where that lies near the starting structure, and from the starting structure too where the guess goes far. A few collinear magnetic orders are tried wherever a moment survives, and the relaxation keeps the starting symmetry unless such an order lowers it. All this is at 0 K, for perfectly ordered crystals, without zero-point energy, spin–orbit coupling, a Hubbard U or long-range dispersion forces."}, "values": {"volume_Å3_per_atom": 16.12, "density_g_per_cm3": 7.12, "formation_energy_eV_per_atom": 0.098, "band_gap_eV": 0.0, "magnetic_order": "none"}, "structure": {"cell": {"a": 4.801, "c": 6.46}, "sites": [["Ir", "2b", "1/3", "2/3", 0], ["Si", "6c", 0.167, 0.833, 0.3245]], "relaxed_in": "RPBE", "starting_structure": "a calculated one from the Materials Project", "before_relaxation": {"space_group": "P6_3mc", "cell": {"a": 4.778, "c": 6.423}, "sites": [["Ir", "2b", "1/3", "2/3", 0], ["Si", "6c", 0.1673, 0.8327, 0.3268]]}}, "notes_on_the_results": {"notes": ["Relaxed IrSi₃: space group P6_3mc, 8 atoms in the primitive cell, 16.12 Å³ per atom, 7.12 g/cm³", "Neighbours: Ir has 9 Si (3 at 2.51 and 6 at 2.65 Å). Si has 4 Si (2 at 2.40 and 2 at 2.41 Å) and 3 Ir (1 at 2.51 and 2 at 2.65 Å).", "Formation energy: 0.098 eV per atom, from fcc Ir (space group Fm-3m) and Si (space group Fd-3m).", "Magnetism: no moments. No lower state came from starting with parallel or opposed spins.", "Band gap (RPBE): none, so it is a metal. The density of states at the Fermi level, averaged over about 0.1 eV, is 0.79 per eV per atom."]}, "run_times": {"this_calculation": ["The learned potential PET-MAD, first guess at the structure, which DFT may not use (8 atoms): 11 s on 4 vCPUs (Intel Xeon).", "RPBE single point, 9 runs: from 4 s (8 atoms, 384 k-points, light settings) to 20 s (16 atoms, 192 k-points, spin-polarised, light settings) on 4 vCPUs (AMD EPYC), summing to 89 s.", "RPBE single point (16 atoms, 192 k-points, spin-polarised, light settings): 11 s on 16 vCPUs (Intel Xeon).", "RPBE relaxation, 2 runs (8 atoms): 9 s (384 k-points, 6 steps) and 12 s (968 k-points, 5 steps) on 4 vCPUs (AMD EPYC).", "RPBE single point with band energies (8 atoms, 384 k-points, bands at 152 k-points): 12 s on 4 vCPUs (AMD EPYC).", "Together these used 12 vCPU-minutes."]}}